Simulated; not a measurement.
{"material": "amorphous SiO₂/largely crystalline HfO₂ with an oxide layer of 75% Nb and 25% Li", "family": "dipole layers between amorphous silica and largely crystalline hafnia", "design": {"dopant": "Li", "codopant": "Nb", "share": 75}, "added_cations_1e14_per_cm2": {"Li": 1.81, "Nb": 5.44}, "method": "Learned potentials made this structure. NEP89 quenched the two films, and PET-MAD relaxed them, and then, with every mass set to 25 u, melted the middle of the stack at 5000 K, held it at 3200 K for 4.5 ps, cooled it to 1400 K in 9 ps and then to 100 K, and relaxed it. r²SCAN at 500 eV (PAW, Γ point, dipole correction) then relaxed it for up to 12 steps, towards 0.12 eV/Å. Atoms tagged 0 stayed where the potentials put them, and those tagged 2 moved as one body. The undoped stacks' and crystalline oxides' values were calculated beforehand in the DFT code, with the same PAW files. A threshold shift is the vacuum step of a blank, which is the same stack with a layer of HfO₂, less this stack's.", "check_against_measurements": "This method missed its check: for six elements, differences between mean shifts were 0.32 V off, where 0.25 was allowed and predicting no change gives 0.44. That supports a large change's direction, and not its size. The other quantities are unchecked. No measured shift was compared for Li. No measured shift was compared for Nb.", "limits": "There is no silicon channel, gate metal or fixed charge, and the layer was put at the interface by hand. The potentials have no explicit long-range electrostatics. PET-MAD's energies favour large dipoles more than r²SCAN's do, so it probably exaggerates differences between layers. The slab's free faces can set its gap. The melt's height is fixed by an assumed volume for each oxide, which the added thickness mostly repeats.", "note": "This is one small glass. Its step scatters from glass to glass by 0.6 to 1.2 V, depending on the layer, so only the mean of many is a prediction. A state's shares are as the DFT code divides it among the atoms, and another division would give other shares.", "zero_of_the_shifts": "The blank only adds HfO₂ to HfO₂, which should shift nothing, yet its vacuum step lies 0.26 ± 0.05 V from that of the stack with no layer, for an unknown cause. So the zero of these shifts is unsure by about that much, and those from the blank were mostly more negative than the measured ones.", "threshold_shift_of_all_cells_V": {"mean": -0.38, "standard_error": 0.066, "cells": 128, "mean_from_the_stack_with_no_layer": -0.116}, "r2SCAN": {"vacuum_step_hafnia_less_silica_eV": -0.974, "slab_gap_eV": 3.106, "highest_filled_state_shares": {"Si": 0.0, "O": 0.94, "Hf": 0.05, "Nb": 0.02, "Li": 0.0}, "lowest_empty_state_shares": {"Si": 0.01, "O": 0.31, "Hf": 0.01, "Nb": 0.66, "Li": 0.0}, "threshold_shift_V": 0.353, "largest_force_left_eV_per_angstrom": 0.112, "dopants": {"Li": {"effective_coordination_number": 3.06, "oxygen_bond_angstrom": 1.99, "share_of_its_oxygens_on_Si": 0.57, "share_of_its_oxygens_on_Hf": 0.29}, "Nb": {"effective_coordination_number": 4.76, "oxygen_bond_angstrom": 1.92, "share_of_its_oxygens_on_Si": 0.39, "share_of_its_oxygens_on_Hf": 0.3}}, "Si_O_Si_bridges": 42, "oxygens_on_one_Si": 12, "O_O_bonds": 0}, "structure_from_the_learned_potentials": {"cell_angstrom": [10.5, 10.5, 30.0], "elements": "Si O O Si Si O O O O Si O O O Si O Si O Si O O O O Si O Si Si Si Si O O Si O O O Si Si Si Si O O O O Si O O O Si O O O O O O O O Si O O O O O O O O O Si O Si O Si O Si O O O Hf O O Hf O Hf Hf Hf O O Hf Hf O Hf O O O Hf O Hf O O O O O Hf Hf O O Hf O Hf O O O O O O Hf Hf O O Hf O O O O O Hf O Hf O O O Hf O Hf O O O Hf Hf O O Hf O O O O O Nb O O O O O O O Nb O O Nb Li Nb Li Nb O O O O O Nb O", "tags": "011110101110101011011100011100110011010010000101001111111101111000100001212211212121211222211211112122212211112111122122121122222212211212112121111111111111111111111111", "positions_angstrom": [[6.169, 8.598, 8.84], [0.591, 10.394, 11.801], [9.857, 3.156, 10.123], [9.48, 0.217, 11.852], [8.924, 3.221, 15.894], [3.147, 6.063, 7.081], [1.861, 7.487, 11.704], [7.966, 6.501, 6.337], [5.382, 8.197, 10.18], [7.892, 4.911, 13.472], [10.298, 2.746, 15.174], [3.481, 0.656, 8.5], [8.049, 1.887, 16.245], [1.668, 5.991, 7.771], [6.043, 8.114, 12.729], [1.436, 3.488, 6.472], [0.417, 8.13, 13.878], [1.888, 0.366, 12.65], [7.749, 8.847, 9.031], [0.427, 7.427, 16.605], [5.062, 1.204, 10.505], [2.6, 9.544, 13.249], [9.06, 3.06, 6.817], [9.16, 4.525, 7.462], [2.323, 1.757, 8.688], [10.055, 4.086, 11.438], [4.889, 4.798, 12.523], [0.886, 6.897, 10.562], [2.502, 4.258, 5.459], [5.231, 5.897, 5.681], [8.649, 7.705, 9.823], [0.279, 5.458, 11.004], [0.892, 1.212, 9.21], [1.892, 6.64, 9.251], [6.033, 7.285, 11.332], [0.088, 2.217, 13.7], [6.396, 6.218, 6.825], [1.922, 7.583, 17.199], [6.425, 4.864, 7.762], [9.197, 1.808, 7.851], [8.518, 6.362, 13.843], [5.918, 7.503, 7.68], [6.14, 3.351, 7.185], [2.119, 2.193, 7.136], [5.834, 2.175, 8.254], [2.982, 2.784, 9.795], [3.899, 4.96, 6.108], [2.918, 7.226, 14.124], [10.445, 3.09, 5.877], [4.702, 3.563, 6.436], [8.765, 8.905, 14.986], [2.935, 1.321, 11.936], [10.117, 7.978, 10.509], [0.478, 3.354, 12.59], [5.023, 6.024, 11.464], [3.91, 2.221, 11.03], [4.695, 3.407, 11.749], [9.089, 0.697, 10.345], [7.493, 2.953, 6.302], [3.636, 4.847, 13.535], [7.583, 6.98, 10.854], [8.426, 9.575, 12.314], [1.35, 1.204, 13.939], [9.209, 6.753, 8.669], [0.376, 6.528, 6.85], [5.028, 0.92, 8.919], [8.604, 4.362, 12.119], [9.854, 1.72, 9.333], [5.696, 10.062, 8.419], [9.309, 6.097, 7.22], [1.32, 4.409, 7.832], [1.875, 8.055, 13.219], [7.382, 10.166, 22.724], [7.402, 0.696, 18.995], [2.128, 2.43, 24.489], [5.632, 3.802, 23.014], [2.73, 3.782, 15.96], [7.693, 8.732, 18.804], [3.884, 6.386, 24.117], [2.041, 6.238, 20.972], [2.132, 3.8, 23.016], [5.626, 9.938, 19.005], [9.131, 9.052, 23.016], [5.719, 5.51, 16.869], [5.634, 5.24, 24.54], [7.298, 2.085, 20.448], [0.541, 7.644, 20.412], [7.38, 7.64, 22.532], [0.384, 6.387, 24.117], [0.379, 7.639, 22.532], [9.131, 7.682, 24.49], [5.708, 8.463, 20.743], [2.017, 10.424, 18.605], [5.633, 10.49, 24.539], [2.323, 4.976, 19.477], [5.533, 0.861, 20.648], [7.096, 5.93, 19.106], [9.076, 3.586, 20.804], [2.129, 7.68, 24.492], [2.252, 3.531, 20.914], [2.131, 9.051, 23.018], [7.383, 6.387, 24.116], [3.876, 7.639, 22.533], [7.358, 3.404, 18.902], [0.382, 1.138, 24.114], [0.382, 10.165, 22.726], [0.373, 2.321, 20.363], [5.381, 8.038, 18.052], [0.095, 1.111, 18.748], [6.213, 8.031, 15.272], [0.378, 2.389, 22.53], [4.276, 5.837, 19.55], [0.678, 5.592, 14.688], [8.971, 4.669, 19.023], [7.595, 7.494, 20.326], [9.132, 10.49, 24.54], [3.875, 2.389, 22.531], [5.616, 4.46, 18.645], [0.383, 4.916, 22.727], [2.132, 10.489, 24.54], [2.105, 1.102, 20.328], [5.629, 2.432, 24.485], [9.427, 6.4, 20.018], [3.721, 7.636, 20.406], [2.134, 5.239, 24.541], [3.882, 1.138, 24.115], [9.129, 2.432, 24.486], [3.882, 4.915, 22.726], [5.629, 7.681, 24.488], [9.132, 3.803, 23.014], [2.839, 6.381, 16.559], [7.382, 1.138, 24.113], [3.881, 10.165, 22.726], [9.155, 1.076, 20.83], [3.642, 3.514, 18.667], [5.631, 9.053, 23.016], [3.912, 2.087, 20.372], [7.377, 2.391, 22.529], [5.545, 3.486, 20.706], [9.175, 10.24, 19.338], [9.133, 5.24, 24.54], [9.179, 8.809, 20.907], [7.383, 4.918, 22.724], [2.084, 8.81, 21.007], [0.503, 4.058, 19.114], [9.724, 7.194, 15.176], [5.536, 2.802, 17.06], [3.672, 9.309, 19.306], [4.075, 1.046, 18.498], [8.072, 3.918, 14.714], [6.073, 10.349, 16.988], [2.391, 9.09, 16.95], [0.399, 9.116, 18.958], [7.313, 9.139, 13.869], [6.614, 0.277, 14.286], [4.296, 1.351, 15.44], [6.524, 7.16, 16.932], [4.684, 7.842, 14.14], [2.456, 5.411, 14.958], [2.434, 10.452, 15.502], [3.515, 2.313, 16.875], [6.286, 4.908, 13.316], [2.041, 1.195, 16.978], [9.21, 4.206, 17.098], [8.412, 6.859, 16.561], [9.368, 1.383, 13.004], [6.248, 1.301, 16.007], [1.889, 7.03, 18.754]]}, "structure_after_r2SCAN": {"cell_angstrom": [10.5, 10.5, 30.0], "elements": "Si O O Si Si O O O O Si O O O Si O Si O Si O O O O Si O Si Si Si Si O O Si O O O Si Si Si Si O O O O Si O O O Si O O O O O O O O Si O O O O O O O O O Si O Si O Si O Si O O O Hf O O Hf O Hf Hf Hf O O Hf Hf O Hf O O O Hf O Hf O O O O O Hf Hf O O Hf O Hf O O O O O O Hf Hf O O Hf O O O O O Hf O Hf O O O Hf O Hf O O O Hf Hf O O Hf O O O O O Nb O O O O O O O Nb O O Nb Li Nb Li Nb O O O O O Nb O", "tags": "011110101110101011011100011100110011010010000101001111111101111000100001212211212121211222211211112122212211112111122122121122222212211212112121111111111111111111111111", "positions_angstrom": [[6.169, 8.598, 8.84], [0.64, 10.402, 11.782], [9.877, 3.163, 10.101], [9.525, 0.215, 11.855], [9.066, 3.269, 15.921], [3.147, 6.063, 7.081], [1.907, 7.471, 11.695], [7.966, 6.501, 6.337], [5.412, 8.21, 10.202], [8.002, 4.902, 13.502], [10.401, 2.801, 15.13], [3.481, 0.656, 8.5], [8.227, 1.919, 16.315], [1.668, 5.991, 7.771], [6.137, 8.121, 12.771], [1.436, 3.488, 6.472], [0.547, 8.122, 13.896], [1.94, 0.355, 12.634], [7.749, 8.847, 9.031], [0.595, 7.446, 16.62], [5.064, 1.217, 10.5], [2.691, 9.537, 13.183], [9.06, 3.06, 6.817], [9.16, 4.525, 7.462], [2.323, 1.757, 8.688], [10.129, 4.062, 11.429], [4.978, 4.798, 12.538], [0.909, 6.892, 10.57], [2.502, 4.258, 5.459], [5.231, 5.897, 5.681], [8.661, 7.708, 9.827], [0.334, 5.443, 11.008], [0.892, 1.212, 9.21], [1.892, 6.64, 9.251], [6.074, 7.313, 11.365], [0.167, 2.203, 13.678], [6.396, 6.218, 6.825], [2.08, 7.617, 17.229], [6.425, 4.864, 7.762], [9.197, 1.808, 7.851], [8.659, 6.337, 13.88], [5.918, 7.503, 7.68], [6.14, 3.351, 7.185], [2.119, 2.193, 7.136], [5.834, 2.175, 8.254], [2.992, 2.792, 9.779], [3.899, 4.96, 6.108], [3.049, 7.209, 14.09], [10.445, 3.09, 5.877], [4.702, 3.563, 6.436], [8.914, 8.902, 14.986], [2.959, 1.365, 11.943], [10.137, 7.964, 10.506], [0.584, 3.297, 12.533], [5.05, 6.064, 11.525], [3.926, 2.252, 11.021], [4.73, 3.447, 11.702], [9.103, 0.701, 10.354], [7.493, 2.953, 6.302], [3.792, 4.796, 13.628], [7.605, 6.975, 10.858], [8.499, 9.552, 12.306], [1.401, 1.158, 13.948], [9.209, 6.753, 8.669], [0.376, 6.528, 6.85], [5.028, 0.92, 8.919], [8.712, 4.325, 12.168], [9.854, 1.72, 9.333], [5.696, 10.062, 8.419], [9.309, 6.097, 7.22], [1.32, 4.409, 7.832], [1.992, 8.041, 13.205], [7.583, 10.186, 22.783], [7.592, 0.734, 19.071], [2.33, 2.45, 24.548], [5.834, 3.822, 23.073], [2.893, 3.841, 16.084], [7.888, 8.753, 18.837], [4.085, 6.405, 24.176], [2.246, 6.28, 21.013], [2.333, 3.82, 23.075], [5.805, 9.998, 19.058], [9.332, 9.072, 23.076], [5.901, 5.562, 16.948], [5.836, 5.26, 24.599], [7.498, 2.134, 20.508], [0.735, 7.678, 20.465], [7.582, 7.66, 22.591], [0.585, 6.407, 24.176], [0.58, 7.659, 22.591], [9.333, 7.701, 24.549], [5.912, 8.499, 20.796], [2.202, 10.451, 18.671], [5.835, 10.51, 24.598], [2.515, 5.012, 19.533], [5.728, 0.907, 20.716], [7.292, 5.989, 19.14], [9.277, 3.626, 20.856], [2.33, 7.7, 24.551], [2.45, 3.568, 20.968], [2.332, 9.071, 23.077], [7.585, 6.406, 24.175], [4.078, 7.659, 22.592], [7.568, 3.46, 18.968], [0.583, 1.157, 24.173], [0.583, 10.184, 22.785], [0.573, 2.358, 20.419], [5.559, 8.09, 18.131], [0.284, 1.161, 18.804], [6.379, 8.053, 15.334], [0.579, 2.408, 22.589], [4.467, 5.884, 19.603], [0.83, 5.585, 14.736], [9.181, 4.712, 19.07], [7.799, 7.543, 20.37], [9.333, 10.51, 24.599], [4.077, 2.408, 22.59], [5.816, 4.51, 18.712], [0.585, 4.936, 22.786], [2.334, 10.509, 24.6], [2.302, 1.142, 20.383], [5.83, 2.452, 24.544], [9.62, 6.444, 20.061], [3.931, 7.675, 20.464], [2.336, 5.258, 24.6], [4.084, 1.158, 24.174], [9.33, 2.452, 24.545], [4.084, 4.935, 22.785], [5.831, 7.701, 24.547], [9.334, 3.822, 23.073], [3.032, 6.464, 16.559], [7.584, 1.158, 24.172], [4.082, 10.184, 22.786], [9.362, 1.112, 20.884], [3.846, 3.558, 18.732], [5.833, 9.072, 23.074], [4.11, 2.123, 20.438], [7.579, 2.411, 22.588], [5.744, 3.529, 20.763], [9.368, 10.29, 19.391], [9.334, 5.26, 24.599], [9.367, 8.847, 20.957], [7.584, 4.937, 22.783], [2.276, 8.844, 21.056], [0.696, 4.091, 19.169], [9.884, 7.18, 15.194], [5.732, 2.821, 17.13], [3.86, 9.355, 19.368], [4.279, 1.094, 18.561], [8.129, 3.941, 14.783], [6.258, 10.395, 17.043], [2.546, 9.131, 17.006], [0.59, 9.156, 19.02], [7.44, 9.138, 13.911], [6.796, 0.292, 14.34], [4.485, 1.422, 15.484], [6.71, 7.209, 17.021], [4.846, 7.767, 14.212], [2.61, 5.424, 15.019], [2.51, 10.514, 15.564], [3.721, 2.36, 16.943], [6.405, 4.898, 13.278], [2.238, 1.249, 17.065], [9.396, 4.257, 17.12], [8.587, 6.912, 16.598], [9.422, 1.38, 13.012], [6.433, 1.332, 16.042], [2.046, 7.049, 18.78]]}, "run_times": ["melt and quench of 2 cells with the learned potential PET-MAD, 64 runs (168 atoms): 2,368 to 6,025 s each on 4 vCPUs (AMD EPYC, Intel Xeon).", "r²SCAN relaxation, 128 runs (168 atoms): 86 to 1,017 s each on 16 vCPUs (AMD EPYC, Intel Xeon).", "HSE06 single point, 4 runs (168 atoms): 381 to 480 s each on 16 vCPUs (AMD EPYC)."]}